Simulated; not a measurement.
{"formula": "C5H4ClIN4O", "space_group": "P2_1/c", "property": "electric field gradients and quadrupole couplings", "method": {"name": "r²SCAN+rVV10", "program": "dft", "known_error": "In our tests on 74 crystals, 83 quadrupole couplings of various elements lay typically 10% from the measured ones, and within 25% four times in five, though small ones can be far off."}, "notes": ["The gradients are for atoms at rest. Vzz is the tensor's principal value of largest size. A coupling is the size of eQVzz/h, for the isotope's tabulated quadrupole moment Q (Stone, IAEA, INDC(NDS)-0833, 2021). A site's number counts its element's sites in the structure's order.", "Spin–orbit coupling is left out, which can move the gradients at and beside I. In our tests it moved some heavy elements' by next to nothing, and Bi's in Bi₂Se₃ by over half.", "Our tests had no ²H, and no ¹⁴N in a molecule. Where water or a CH₃, NH₃ or NH₄ group turns, a measured coupling is an average, and can be far smaller.", "The remaining notes are on the crystal's structure and ground state.", "In a crystal of molecules, the gap in r²SCAN+rVV10 was typically 35 to 45% narrower than by G₀W₀ in our tests.", "With spin–orbit coupling a gap in r²SCAN+rVV10 is usually too narrow, so it needn't be nearer the real one than the gap without."], "caution": "Some of these results are doubtful; see the notes after them.", "structure": {"cell": {"a": 7.02, "b": 16.593, "c": 7.518, "beta": 116.12}, "sites": [["C", "4e", 0.1947, 0.1452, 0.351], ["C", "4e", 0.2237, 0.021, 0.2705], ["C", "4e", 0.2353, 0.0256, 0.4623], ["C", "4e", 0.2626, 0.6112, 0.7906], ["C", "4e", 0.2668, 0.5473, 0.0613], ["H", "4e", 0.195, 0.1177, 0.0713], ["H", "4e", 0.1771, 0.2101, 0.3364], ["H", "4e", 0.2212, 0.1379, 0.7473], ["H", "4e", 0.3957, 0.1691, 0.9427], ["O", "4e", 0.2446, 0.1589, 0.8783], ["N", "4e", 0.1993, 0.0983, 0.2039], ["N", "4e", 0.2156, 0.1041, 0.5089], ["N", "4e", 0.2365, 0.5462, 0.68], ["N", "4e", 0.2799, 0.6154, 0.9748], ["I", "4e", 0.2771, 0.7224, 0.6607], ["Cl", "4e", 0.292, 0.551, 0.2988]], "relaxed_in": "r²SCAN+rVV10", "starting_structure": "a measured one from the Crystallography Open Database"}, "values": {"sites": {"C1": {"Vzz_1e21_V_per_m2": -3.15, "asymmetry": 0.52}, "C2": {"Vzz_1e21_V_per_m2": -2.0, "asymmetry": 0.66}, "C3": {"Vzz_1e21_V_per_m2": -1.38, "asymmetry": 0.46}, "C4": {"Vzz_1e21_V_per_m2": 1.24, "asymmetry": 0.75}, "C5": {"Vzz_1e21_V_per_m2": -2.52, "asymmetry": 0.0}, "H1": {"Vzz_1e21_V_per_m2": 2.55, "asymmetry": 0.15, "isotope": "2H", "quadrupole_coupling_size_MHz": 0.176, "highest_NQR_line_MHz": 0.139}, "H2": {"Vzz_1e21_V_per_m2": 2.62, "asymmetry": 0.09, "isotope": "2H", "quadrupole_coupling_size_MHz": 0.181, "highest_NQR_line_MHz": 0.14}, "H3": {"Vzz_1e21_V_per_m2": 3.15, "asymmetry": 0.14, "isotope": "2H", "quadrupole_coupling_size_MHz": 0.218, "highest_NQR_line_MHz": 0.171}, "H4": {"Vzz_1e21_V_per_m2": 4.21, "asymmetry": 0.11, "isotope": "2H", "quadrupole_coupling_size_MHz": 0.291, "highest_NQR_line_MHz": 0.226}, "O": {"Vzz_1e21_V_per_m2": -14.3, "asymmetry": 0.81, "isotope": "17O", "quadrupole_coupling_size_MHz": 8.83, "highest_NQR_line_MHz": 2.41}, "N1": {"Vzz_1e21_V_per_m2": -4.44, "asymmetry": 0.59, "isotope": "14N", "quadrupole_coupling_size_MHz": 2.19, "highest_NQR_line_MHz": 1.97}, "N2": {"Vzz_1e21_V_per_m2": -6.7, "asymmetry": 0.38, "isotope": "14N", "quadrupole_coupling_size_MHz": 3.31, "highest_NQR_line_MHz": 2.79}, "N3": {"Vzz_1e21_V_per_m2": -8.59, "asymmetry": 0.07, "isotope": "14N", "quadrupole_coupling_size_MHz": 4.25, "highest_NQR_line_MHz": 3.26}, "N4": {"Vzz_1e21_V_per_m2": -8.29, "asymmetry": 0.18, "isotope": "14N", "quadrupole_coupling_size_MHz": 4.1, "highest_NQR_line_MHz": 3.25}, "I": {"Vzz_1e21_V_per_m2": 114, "asymmetry": 0.16, "isotope": "127I", "quadrupole_coupling_size_MHz": 1896, "highest_NQR_line_MHz": 566}, "Cl": {"Vzz_1e21_V_per_m2": 35.0, "asymmetry": 0.21, "Vzz_axis": "towards a neighbouring C", "isotope": "35Cl", "quadrupole_coupling_size_MHz": 69.1, "highest_NQR_line_MHz": 34.8}}}, "ground_state": {"method": "r²SCAN+rVV10", "program": "dft", "energy_above_hull_meV_per_atom": 242, "magnetic_order": "none"}, "notes_on_the_results": {"notes": ["By Löwdin's projections, Cl's p orbital along the axis of Vzz holds 1.25 electrons, and the two across it 1.91 each on average. These counts move charge from anions to cations, so they compare only between sites with like neighbours, and to about 0.03 electron. In our tests such counts followed large changes of a gradient, but not always those of about 10%.", "Where the asymmetry is near 1, Vzz's sign and axis say little.", "The remaining notes are on the crystal's structure and ground state.", "The ground state's band edges weren't searched for again with spin–orbit coupling, so its gap with that may be too wide."]}, "run_times": {"this_property": ["r²SCAN+rVV10 single point with electric field gradients (64 atoms, 60 k-points): 37 s on 16 vCPUs (Intel Xeon).", "r²SCAN+rVV10 single point (64 atoms, 60 k-points): 75 s on 16 vCPUs (Intel Xeon).", "Together these used 30 vCPU-minutes."]}}